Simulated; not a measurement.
{"step": "Si• + HCl → Si–Cl + H", "site": "a dangling bond on Si, backed by three Si", "place": "0.5 Å into the Si from interface 2, the lower (001) face of Si under HfSiO₄", "stack": "HfSiO₄ on Si(001)", "series": ["a molecule that passivates one dangling bond and frees an H atom (at H126, a dangling bond on Si, backed by three Si) in a stack of HfSiO₄ on Si(001), by the molecule", "the step X• + HCl → X–Cl + H (X is the site's own atom), at the dangling bonds in a stack of HfSiO₄ on Si(001)"], "model": "The clean cell has 234 atoms and is 10.9 × 10.9 Å in the plane. It repeats 17 Å of Si and 16 Å of amorphous HfSiO₄, with no vacuum. The cell is a periodic stack of 17 Å of Si(001), at its own r²SCAN lattice in the plane, and 16 Å of amorphous HfSiO₄, of about 5.5 g/cm³. The channel's two faces have 24 Si–O and 4 Si–H bonds, and 2 Si–Si between their own atoms. The film has just enough oxygen to close every shell. The learned potentials NEP89 and PET-MAD melted the film and cooled it over about 160 ps, with restraints that kept the faces' chosen bonds, the layers and a small dipole, and kept it from crystallising. It was chosen from several such quenches for a clean gap and a weak field in the channel, in r²SCAN. r²SCAN made and undid 24 defects in it, to let it settle, and relaxed its atoms and its period. A real interface has many local structures, and this is only one model.", "method": "Plane-wave PAW DFT in our DFT code, with waves that fade out about a cutoff of 510 eV and end at 561, the one k-point (¼, ¼, ¼) and 0.01 eV of Gaussian smearing. A model of springs sketched routes for this step, with its possible partners and the sides from which they meet. A learned potential followed those, and proposed 4 routes. The meta-GGA r²SCAN took a single point at each one's top, and relaxed the ends of each, with all atoms free in a fixed lattice. It ran a climbing-image nudged elastic band of five inner images on 3 of them, and the one with about the lowest top is given, with a preference for the named bonds and for low ends. The screened hybrid HSE06 then relaxed that route's ends and band again. The values in the double range-separated hybrid HISS and the long-range corrected hybrid LC-ωPBE are single points on HSE06's structures. The values in r²SCAN+rVV10 and the GGA RPBE are single points on r²SCAN's structures. The periodic images of each stage's fitted dipole are removed by this study's own model of layered dielectrics. Every functional's start, top and end were solved with a search for lower electronic states. This is one step at one site of one model, and another mechanism can be lower. The energies have no vibrations, tunnelling or temperature.", "known_errors": "Against 10 measured activation energies of H₂'s reaction with dangling bonds and of the H's loss, with zero-point terms, HSE06 was 0.35 eV off on average (16% of their size). That missed our marks, but beat predicting no change between like cases. The others' mean misses were: HISS 0.36 eV (17%), r²SCAN 0.39 eV (18%). At the Si and Ge of a channel, its barriers counted from H₂ in the gas were on average 0.33 eV too low (21%), and its energies to free an H atom 0.48 eV too high (18%). Some of the measured barriers count from H₂ dissolved in the oxide, which could move that first error by 0.1 eV (6%) either way. Those are all in Si, SiGe, SiC or SiO₂, and no other material's, passivant's or step's energy was checked. In 162 cases drawn at random, a wider search from another seed found a top over 0.1 eV lower in r²SCAN for 11, by up to 1.05 eV (65% of its barrier). In 124 cases, VASP's r²SCAN barrier on the same structures differed by 0.01 eV on average (0.9%). A site alone was relaxed once from the clean stack's structure, with no search for lower forms. ", "notes": ["In HSE06 and r²SCAN the H that is given off ends bonded to Si3, and not as a free atom."], "conventions": "The reaction energy is the end's less the start's. Each is this route's own local minimum, with the reactants or the products side by side, and their lowest form can lie well under it. Atoms keep their numbers in the clean stack, but for added ones and the site's own H, which follow those, and z runs across the layers. Each near atom is given in one periodic image, so a bond may cross the cell's edge. An IAO charge is an atom's charge in our DFT code's intrinsic atomic orbitals.", "bonds_in_HSE06": {"broken": ["Si3–Si14", "Cl235–H236"], "formed": ["Si3–H236", "Si8–Cl235"]}, "barrier_eV": {"HSE06": 0.63, "HISS": 0.8, "LC-ωPBE": 1.05, "r²SCAN": 0.53, "r²SCAN+rVV10": 0.53, "RPBE": 0.42}, "reverse_barrier_eV": {"HSE06": 1.95, "HISS": 2.29, "LC-ωPBE": 2.59, "r²SCAN": 1.86, "r²SCAN+rVV10": 1.83, "RPBE": 1.58}, "reaction_energy_eV": {"HSE06": -1.32, "HISS": -1.48, "LC-ωPBE": -1.55, "r²SCAN": -1.32, "r²SCAN+rVV10": -1.3, "RPBE": -1.16}, "eV over the neutral dangling bond alone and HCl in the gas": {"start": {"HSE06": 0.42, "HISS": 0.38, "LC-ωPBE": 0.43, "r²SCAN": 0.2, "r²SCAN+rVV10": -0.09, "RPBE": 0.94}, "top": {"HSE06": 1.05, "HISS": 1.18, "LC-ωPBE": 1.48, "r²SCAN": 0.74, "r²SCAN+rVV10": 0.44, "RPBE": 1.35}, "end": {"HSE06": -0.9, "HISS": -1.11, "LC-ωPBE": -1.11, "r²SCAN": -1.12, "r²SCAN+rVV10": -1.39, "RPBE": -0.22}}, "eV over the neutral passivated site alone and a free H atom": {"start": {"HSE06": -0.31, "HISS": -0.26, "LC-ωPBE": -0.17, "r²SCAN": -0.44, "r²SCAN+rVV10": -0.51, "RPBE": -0.21}, "top": {"HSE06": 0.32, "HISS": 0.55, "LC-ωPBE": 0.88, "r²SCAN": 0.1, "r²SCAN+rVV10": 0.03, "RPBE": 0.2}, "end": {"HSE06": -1.63, "HISS": -1.74, "LC-ωPBE": -1.71, "r²SCAN": -1.76, "r²SCAN+rVV10": -1.81, "RPBE": -1.38}}, "reaction_energy_between_the_separated_parts_eV": {"HSE06": 0.73, "HISS": 0.64, "LC-ωPBE": 0.6, "r²SCAN": 0.64, "r²SCAN+rVV10": 0.42, "RPBE": 1.15}, "agreement_of_the_functionals": {"spread_of_the_barrier": "0.63 eV, or 100% of HSE06's barrier", "all_give_the_reaction_energy_one_sign": true}, "paths": {"HSE06": {"distance_along_it_angstrom": [0.0, 1.19, 1.27, 2.4, 3.65, 4.52, 5.46], "uncorrected_energy_eV": [0.0, 0.29, 0.29, 0.26, 0.63, -1.03, -1.32], "lengths_angstrom": {"Si3–Si14": [2.45, 2.46, 2.46, 2.47, 2.58, 2.9, 3.14], "Si3–H236": [3.13, 3.77, 3.75, 2.72, 1.9, 1.49, 1.47], "Si8–Cl235": [2.88, 2.84, 2.84, 2.82, 2.44, 2.09, 2.07], "Cl235–H236": [1.33, 1.28, 1.28, 1.29, 1.51, 2.53, 2.92]}}, "r²SCAN": {"distance_along_it_angstrom": [0.0, 0.83, 1.54, 2.38, 3.01, 3.81, 4.41], "uncorrected_energy_eV": [0.0, 0.24, 0.31, 0.53, -0.69, -1.28, -1.33], "lengths_angstrom": {"Si3–Si14": [2.45, 2.47, 2.5, 2.58, 2.76, 3.09, 3.14], "Si3–H236": [3.15, 2.73, 2.54, 1.91, 1.52, 1.48, 1.47], "Si8–Cl235": [2.89, 2.82, 2.84, 2.49, 2.12, 2.08, 2.08], "Cl235–H236": [1.34, 1.29, 1.3, 1.51, 2.28, 2.9, 2.9]}}}, "hydrogen's_vibrations_in_r²SCAN": {"moving_atoms_with_all_others_held": ["H236"], "harmonic_modes_per_cm": {"start": [635, 710, 2087], "top": ["497i", 595, 830], "end": [729, 765, 2221]}, "zero_point_energy_to_add_eV": {"barrier": {"H": -0.124, "D": -0.088}, "reverse_barrier": {"H": -0.142, "D": -0.1}, "reaction_energy": {"H": 0.018, "D": 0.012}}}, "rates": {"about": "Estimates as (kT/h) exp(−barrier/kT), with any zero-point term above, and with no entropy or tunnelling. They are for atoms that already lie as at that end, so the supply of a reactant isn't in them. A barrier under 0.15 eV has none, nor has a path with no top between its ends, or an end that is held or that lies over a dip. The isotope ratio is from the harmonic partition functions of the modes above. An error of 0.1 eV is a factor of 18 at 125 °C, and of 6 at 400 °C.", "forward at 125 °C": {"log10_per_second": {"HSE06": 6.5, "HISS": 4.4, "LC-ωPBE": 1.2, "r²SCAN": 7.8, "r²SCAN+rVV10": 7.8, "RPBE": 9.2}, "spread_in_decades": 8.0, "rate_over_that_with_D_for_every_moving_H": 2.9}, "forward at 400 °C": {"log10_per_second": {"HSE06": 9.4, "HISS": 8.1, "LC-ωPBE": 6.2, "r²SCAN": 10.1, "r²SCAN+rVV10": 10.1, "RPBE": 10.9}, "spread_in_decades": 4.7, "rate_over_that_with_D_for_every_moving_H": 2.0}, "reverse at 125 °C": {"log10_per_second": {"HSE06": -10.0, "HISS": -14.3, "LC-ωPBE": -18.1, "r²SCAN": -8.8, "r²SCAN+rVV10": -8.4, "RPBE": -5.3}, "spread_in_decades": 12.8, "rate_over_that_with_D_for_every_moving_H": 3.3}, "reverse at 400 °C": {"log10_per_second": {"HSE06": -0.4, "HISS": -2.9, "LC-ωPBE": -5.2, "r²SCAN": 0.3, "r²SCAN+rVV10": 0.5, "RPBE": 2.4}, "spread_in_decades": 7.6, "rate_over_that_with_D_for_every_moving_H": 2.1}}, "electrons_in_HSE06": {"gap of Si, eV": 1.13, "start": {"iao_charges": {"Cl235": -0.25, "H236": 0.24, "Si8": -0.05}, "hirshfeld_spins": {"Si8": 0.5}, "localised orbitals over the valence edge of Si": [{"eV": 0.19, "spin": "up", "filling": 1.0, "largest_shares": {"Si8": 0.4}}, {"eV": 1.44, "spin": "down", "filling": 0.0, "largest_shares": {"Si8": 0.2, "Si5": 0.04, "Si22": 0.03}}]}, "top": {"iao_charges": {"Cl235": -0.16, "H236": 0.08, "Si8": 0.06}, "hirshfeld_spins": {"Si8": 0.3, "Si14": 0.09, "Cl235": 0.08, "H236": 0.07}, "localised orbitals over the valence edge of Si": [{"eV": 0.36, "spin": "up", "filling": 1.0, "largest_shares": {"Si8": 0.25, "Si14": 0.09, "H236": 0.08, "Cl235": 0.07}}, {"eV": 1.25, "spin": "down", "filling": 0.0, "largest_shares": {"Si8": 0.16, "Si14": 0.09, "H236": 0.08, "Cl235": 0.06}}]}, "end": {"iao_charges": {"Cl235": -0.28, "H236": -0.12, "Si8": 0.28}, "hirshfeld_spins": {"Si14": 0.47}}}, "ends_in_HSE06": {"start": [{"atom": "Cl235", "bonds_angstrom": {"H236": 1.33}}, {"atom": "H236", "bonds_angstrom": {"Cl235": 1.33}}, {"atom": "Si8", "bonds_angstrom": {"Si15": 2.316, "Si16": 2.316, "Si5": 2.352}, "bond_angles_degrees": [108.0, 114.6, 116.8]}], "end": [{"atom": "Cl235", "bonds_angstrom": {"Si8": 2.07}}, {"atom": "H236", "bonds_angstrom": {"Si3": 1.473}}, {"atom": "Si8", "bonds_angstrom": {"Cl235": 2.07, "Si15": 2.325, "Si16": 2.326, "Si5": 2.432}, "bond_angles_degrees": [104.8, 105.7, 105.8, 110.3, 115.2, 115.4]}]}, "near_atoms_in_HSE06_angstrom": {"start": {"H236": [-0.54, -0.05, -1.6], "Cl235": [-0.97, 0.92, -0.81], "Si3": [1.82, -0.53, 0.41], "Si14": [-0.03, -1.54, 1.67], "O121": [2.02, 0.23, -1.03], "O173": [-0.29, -1.32, -2.47], "O117": [2.73, -1.85, 0.07], "O124": [-1.9, -2.61, -0.8], "Si11": [2.63, 1.0, 2.0], "Si6": [-1.24, -3.23, 0.57], "Si8": [-2.05, 3.05, 0.81], "Si199": [-1.5, -2.46, -2.35], "Si15": [-2.95, 1.15, 1.77], "Si182": [0.63, -1.24, -3.83], "O216": [1.93, -0.22, -3.71], "Si16": [-0.16, 3.87, 1.87], "O125": [-4.13, -0.42, -1.14], "O159": [-0.65, 1.87, -3.82], "O130": [-2.78, -2.0, -3.21], "O200": [-2.85, 0.34, -4.1], "Si140": [-2.24, 1.85, -4.13], "O188": [-3.11, 2.77, -3.15], "Si5": [-3.8, 4.58, 0.44], "Si23": [-4.28, 2.43, 3.24], "O123": [-4.22, 4.48, -1.13], "Si22": [-1.52, 5.21, 3.23]}, "top, those over 0.1 Å from the start": {"H236": [0.0, 0.0, 0.0], "Cl235": [-0.69, 1.24, -0.53], "O121": [2.23, 0.21, -1.08], "O117": [2.56, -1.93, 0.1], "Si8": [-1.98, 2.89, 0.7], "Si199": [-1.44, -2.38, -2.33]}, "end, those over 0.1 Å from the start": {"H236": [0.37, -0.31, -0.15], "Cl235": [-1.14, 2.05, -0.98], "Si3": [1.82, -0.37, 0.11], "Si14": [-0.23, -1.76, 2.05], "O121": [2.64, 0.14, -1.2], "O173": [-0.19, -1.15, -2.5], "O117": [2.3, -1.92, 0.25], "O124": [-1.76, -2.47, -0.76], "Si11": [2.54, 0.97, 1.91], "Si8": [-1.96, 2.84, 0.74], "Si199": [-1.35, -2.31, -2.31], "Si15": [-2.97, 1.05, 1.83], "Si182": [0.71, -1.12, -3.85], "O216": [2.03, -0.11, -3.82], "O159": [-0.6, 1.93, -3.9], "O130": [-2.66, -1.93, -3.19], "O200": [-2.79, 0.38, -4.17], "Si140": [-2.19, 1.89, -4.22], "O188": [-3.08, 2.83, -3.27], "Si5": [-3.76, 4.44, 0.4], "O123": [-4.18, 4.4, -1.17]}}, "other_routes_in_r²SCAN": ["Its top lies 0.27 eV under the given one's, and in it Si5–Si8 also breaks.", "Its top lies 0.37 eV over the given one's."], "run_times": ["r²SCAN relaxation in our DFT code (234 atoms): 97 s on 16 vCPUs (AMD EPYC).", "r²SCAN single point with a search for lower states in our DFT code, 6 runs (233 to 235 atoms): 160 to 568 s each on 16 vCPUs (AMD EPYC, Intel Xeon).", "sketches of the reaction's routes from a model of springs: 4 s on 2 vCPUs (AMD EPYC).", "searches for saddles and their ends with a learned potential, and not DFT (235 atoms): 21 s on one shared H100.", "r²SCAN single point in our DFT code, 4 runs (235 atoms): 107 to 275 s each on 16 vCPUs (AMD EPYC, Intel Xeon, Intel Xeon Platinum 8259CL).", "r²SCAN relaxation of a reaction's end in our DFT code, 11 runs (233 to 235 atoms): 148 to 660 s each on 16 vCPUs (AMD EPYC, AMD EPYC 9755, Intel Xeon, Intel Xeon 6975P-C).", "r²SCAN elastic band in our DFT code, 3 runs (235 atoms): 1,081 to 3,439 s each on 32 vCPUs (AMD EPYC, Intel Xeon).", "HSE06 relaxation in our DFT code (234 atoms): 419 s on 16 vCPUs (AMD EPYC).", "HSE06 single point with a search for lower states in our DFT code (234 atoms): 46 s on one H200.", "HSE06 relaxation of a reaction's end in our DFT code, 3 runs (233 to 235 atoms): 768 to 1,929 s each on 16 vCPUs (AMD EPYC, Intel Xeon Platinum 8488C).", "HSE06 elastic band in our DFT code (235 atoms): 7,737 s on 32 vCPUs (AMD EPYC).", "HSE06 single point with a search for lower states in our DFT code, 4 runs (234 to 235 atoms): 45 to 49 s each on one H100.", "HSE06 single point with a search for lower states in our DFT code (233 atoms): 1,873 s on 32 vCPUs (AMD EPYC 9755).", "HSE06 relaxation of a reaction's end in our DFT code (234 atoms): 18 s on one H100.", "HISS single point with a search for lower states in our DFT code, 5 runs (234 to 235 atoms): 58 to 94 s each on one H100.", "HISS single point with a search for lower states in our DFT code (233 atoms): 1,496 s on 32 vCPUs (Intel Xeon).", "RPBE single point with a search for lower states in our DFT code, 6 runs (233 to 235 atoms): 123 to 237 s each on 16 vCPUs (AMD EPYC, Intel Xeon).", "r²SCAN+rVV10 single point with a search for lower states in our DFT code, 6 runs (233 to 235 atoms): 135 to 467 s each on 16 vCPUs (AMD EPYC, Intel Xeon).", "LC-ωPBE single point with a search for lower states in our DFT code, 4 runs (234 to 235 atoms): 97 to 122 s each on one H100.", "LC-ωPBE single point with a search for lower states in our DFT code (234 atoms): 92 s on one H200.", "LC-ωPBE single point with a search for lower states in our DFT code (233 atoms): 4,840 s on 32 vCPUs (AMD EPYC 9755).", "r²SCAN displacements of hydrogen in our DFT code, 3 runs (235 atoms): 359 to 1,918 s each on 16 vCPUs (AMD EPYC, Intel Xeon)."]}